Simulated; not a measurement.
{"formula": "Ba6As3P", "space_group": "P2_1/c", "property": "spin–orbit splittings at the band edges", "method": {"name": "r²SCAN with spin–orbit coupling", "program": "dft", "known_error": "In our tests on 11 semiconductors with no atom heavier than tellurium, r²SCAN's split-off energies were typically 5% under the measured ones (in Carrier and Wei, arXiv:cond-mat/0403409), while its gaps are usually too narrow, and its spin splittings have had only one test against measurement (Sakano et al., arXiv:1205.3005)."}, "notes": ["The bands, and so the gap, were made self-consistent with spin–orbit coupling, with no atom moved.", "The crystal has an inversion, which with time reversal keeps every level twofold, so no band's spins are split."], "caution": "The crystal's structure or ground state is in some doubt; see the notes after the results.", "structure": {"cell": {"a": 8.101, "b": 8.629, "c": 13.994, "beta": 125.21}, "sites": [["Ba", "4e", 0.1012, 0.0836, 0.2528], ["Ba", "4e", 0.2619, 0.6833, 0.0746], ["Ba", "4e", 0.3931, 0.1871, 0.074], ["As", "2a", 0, 0, 0], ["As", "4e", 0.2775, 0.077, 0.7508], ["P", "2d", 0.5, 0, 0.5]], "relaxed_in": "r²SCAN+rVV10", "starting_structure": "a calculated one from the Alexandria database"}, "values": {"r²SCAN_gap_without_the_coupling_eV": 1.02, "r²SCAN_gap_with_the_coupling_eV": 1.02, "valence_top_at": "Γ", "conduction_bottom_at": "Γ", "valence_spin_splitting_meV": 0, "valence_spin_splitting_coefficient_α_eV_Å": 0, "conduction_spin_splitting_meV": 0, "conduction_spin_splitting_coefficient_α_eV_Å": 0}, "ground_state": {"method": "r²SCAN+rVV10", "program": "dft", "energy_above_hull_meV_per_atom": 61, "magnetic_order": "none"}, "notes_on_the_results": {"notes": ["Without the coupling, neither edge is a threefold level that lies clear of the other bands, so no split-off energy is given.", "The remaining notes are on the crystal's structure and ground state.", "At its size, the gap in r²SCAN+rVV10 is typically 20 to 40% too narrow, by our tests, and can be under half the real one."]}, "run_times": {"this_property": ["r²SCAN single point (20 atoms, 12 k-points): 18 s on 4 vCPUs (AMD EPYC).", "r²SCAN single point (20 atoms, 60 k-points): 16 s on 16 vCPUs (AMD EPYC).", "r²SCAN single point with band energies (20 atoms, 12 k-points, bands at 55 k-points): 23 s on 16 vCPUs (AMD EPYC).", "r²SCAN single point with band energies (20 atoms, 12 k-points, bands at 5 k-points): 19 s on 4 vCPUs (AMD EPYC).", "r²SCAN+SOC single point with band energies (20 atoms, 12 k-points, with a search for the band edges over many further k-points): 39 s on 16 vCPUs (AMD EPYC).", "Together these used 23 vCPU-minutes."]}}